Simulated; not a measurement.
{"formula": "VN3S2Cl2", "space_group": "P-1", "property": "refractive index and optical absorption", "method": {"name": "r²SCAN+rVV10 by independent particles, moved to HSE06's gap, without excitons, local fields, phonons or spin–orbit coupling", "program": "dft", "known_error": "In our tests on 54 crystals with direct gaps over 1.2 eV, it missed the refractive index measured below the gap by 3% on average, while Abbe numbers were about a quarter too high, and absorption near the edge was often only half the measured."}, "notes": ["Local fields would lower the index and the absorption most for light polarised perpendicular to its chains.", "The onsets share the error of HSE06's gap. We have no test on such crystals, and in our tests on other compounds of early transition metals HSE06 was usually wider than the measured gap, mostly an edge of absorption, by 0.4 to 1.0 eV.", "Coordinates of k are in the reciprocal axes of the conventional cell."], "caution": "The crystal's structure or ground state is in some doubt; see the notes after the results.", "structure": {"cell": {"a": 5.635, "b": 6.852, "c": 7.698, "alpha": 95.36, "beta": 98.79, "gamma": 96.97}, "sites": [["V", "2i", 0.2362, 0.1533, 0.4793], ["N", "2i", 0.0113, 0.741, 0.928], ["N", "2i", 0.0663, 0.9232, 0.6441], ["N", "2i", 0.3426, 0.3051, 0.3365], ["S", "2i", 0.1845, 0.879, 0.8341], ["S", "2i", 0.26, 0.3641, 0.1457], ["Cl", "2i", 0.1826, 0.3814, 0.6927], ["Cl", "2i", 0.3788, 0.8718, 0.3272]], "relaxed_in": "r²SCAN+rVV10", "starting_structure": "a measured one from the Crystallography Open Database"}, "values": {"refractive_index_at_long_wavelengths": 2.43, "electronic_permittivity": 5.89, "refractive_index_at_589_nm": 2.48, "refractive_index_at_589_nm_by_polarisation": {"at 30° from a": 1.83, "at 41° from b": 2.51, "at 12° from c": 2.99}, "birefringence_at_long_wavelengths": 0.61, "birefringence_at_589_nm": 1.165, "abbe_number": null, "onset_of_direct_absorption_at_1_per_μm_eV": 1.71, "onset_above_band_gap_eV": 0.14, "onset_of_direct_absorption_at_10_per_μm_eV": 1.91, "direct_absorption_at_589_nm_per_μm": 13, "efficiency_of_an_ideal_solar_cell_0.5_μm_thick_by_direct_absorption_percent": 25.4}, "ground_state": {"method": "r²SCAN+rVV10", "program": "dft", "energy_above_hull_meV_per_atom": 322, "magnetic_order": "none"}, "notes_on_the_results": {"notes": ["Every transition is moved up by 0.81 eV, which makes the least direct gap 1.68 eV, as in HSE06. The band gap in HSE06 is 1.57 eV, and without phonons nothing is absorbed between the two.", "The transition across r²SCAN+rVV10's least direct gap, at the zone-boundary point k = (0.5, 0, 0), is forbidden or nearly so: its Kane energy 2|p|²/m is under 0.01 eV. The first transition at that point whose mean Kane energy is 1 eV or more lies 1.88 eV higher.", "Some polarisation reaches 1 per μm at 1.68 eV, and at 1.81 eV all of them do, a spread of 0.12 eV. The first polarisation lies at 45° from c and the last at 48° from c, 88° apart.", "Up to 9 eV, the mean ε₂, smoothed by 0.1 eV, has peaks of 2.6 at 2.0 eV, 8.2 at 3.5 eV and 5.9 at 6.5 eV.", "Light of 589 nm lies above the direct gap, so the index there is the real part of a complex one, which we haven't tested and which can change fast with the wavelength. The mean index doesn't rise from 656 nm to 486, where it is 2.96 and 2.69, so it has no Abbe number.", "Sunlight (AM1.5G) offers 26.4 mA/cm² above the band gap of 1.57 eV, of which a film 500 nm thick on a mirror, with no reflection at its front, absorbs 21.7 by direct transitions. With only the radiative loss of a perfect absorber with that gap, a film's efficiency would be 25.4%.", "The remaining notes are on the crystal's structure and ground state.", "At its size, the gap in r²SCAN+rVV10 is typically 20 to 40% too narrow, by our tests, and can be under half the real one."]}, "run_times": {"this_property": ["HSE06 single point with band energies (16 atoms, 60 k-points, bands at 6 k-points): 24 s on 32 vCPUs (AMD EPYC).", "r²SCAN+rVV10 single point with independent-particle optics (16 atoms, 128 k-points, 122 bands, k·p interpolation between the k-points): 35 s on 16 vCPUs (AMD EPYC).", "r²SCAN+rVV10 single point with independent-particle optics (16 atoms, 128 k-points, 1 k-point for the optics, 33 empty bands): 23 s on 16 vCPUs (AMD EPYC).", "Together these used 28 vCPU-minutes."]}}